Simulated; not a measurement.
{"formula": "Ag3CuIn4Te8", "space_group": "P-4", "property": "vacancy", "of": {"defect": "Cu vacancy", "charge": 0}, "method": {"name": "r²SCAN+rVV10 supercell, relaxed in a fixed cell", "program": "dft", "known_error": "In 25 pure metals the vacancy's energy was 0.3 eV from the measured one on average and up to 1.1 eV off, and five vacancies other than O's in compounds with a gap were 0.2 to 1.1 eV too low; no alloy or metallic compound was checked, and of magnetic compounds only two oxides, whose O vacancies were 0.3 and 0.9 eV too high."}, "notes": ["It is in a supercell of 64 atoms that repeats every 12.8 Å.", "In the compound the chemical potential of Cu is at most its element's, and wherever it is lower, the vacancy costs less by as much.", "This functional tends to spread holes that may really be localised, with a distortion and a deep level, and no starting structure was made to localise a single one.", "Only the neutral defect was calculated, though in a crystal with a gap a charged one may cost less.", "The values leave out spin–orbit coupling.", "The remaining notes are on the crystal's structure and ground state.", "The ground state's two gaps alone don't show whether spin–orbit coupling has inverted the bands.", "r²SCAN+rVV10 puts Cu's and Ag's filled d levels too high, so such a compound's gap is typically 0.6 to 1.1 eV too narrow, and can close.", "With spin–orbit coupling a gap in r²SCAN+rVV10 is usually too narrow, unless the bands are inverted, so it needn't be nearer the real one than the gap without."], "caution": "Some of these results are doubtful; see the notes after them.", "values": {"formation_energy_with_its_atom_put_in_its_element_eV": 0.28, "the_same_with_no_atom_moved_eV": 0.44, "element_as": "fcc Cu (space group Fm-3m)", "change_of_net_moment_muB": null}, "structure": {"cell": {"a": 6.39, "c": 12.734}, "sites": [["Ag", "1a", 0, 0, 0], ["Ag", "2g", 0, 0.5, 0.2578], ["Cu", "1d", 0.5, 0.5, 0.5], ["In", "1b", 0, 0, 0.5], ["In", "1c", 0.5, 0.5, 0], ["In", "2g", 0, 0.5, 0.7464], ["Te", "4h", 0.2424, 0.2506, 0.1276], ["Te", "4h", 0.2641, 0.7336, 0.3834]], "relaxed_in": "r²SCAN+rVV10", "starting_structure": "a calculated one from the Materials Project"}, "ground_state": {"method": "r²SCAN+rVV10", "program": "dft", "energy_above_hull_meV_per_atom": 5, "magnetic_order": "none"}, "notes_on_the_results": {"notes": ["Relaxing moves the nearest atoms: 4 Te by 0.10 Å inwards.", "It has no moment in this cell, where both spins share an odd number of electrons equally, though a lone vacancy would have at least one unpaired. The crystal's gap in r²SCAN+rVV10 is 0.50 eV, and the vacancy leaves 1.0 holes in the valence band or near it. Electrons or holes crowd the band of so small a cell, and an estimate of that, 0.14 eV, has been taken off the energy. Even so, the vacancy's energy can lie 0.5 eV from a lone one's.", "A learned potential (PET-OMat) gave DFT its first guess, and found no other low minimum by pushing the atoms around this vacancy. Two further starting structures for DFT had a new bond between two of the vacancy's anions. Those gave no clearly lower form."]}, "run_times": {"this_property": ["The learned potential PET-OMat, relaxations of a supercell with a vacancy (63 atoms, 1 defect position): 35 s on 16 vCPUs (AMD EPYC).", "r²SCAN+rVV10 relaxation in a fixed cell, 4 runs (9 k-points): from 65 s (64 atoms, 4 steps) to 5.4 min (63 atoms, 7 steps) on 16 vCPUs (Intel Xeon), summing to 11 min.", "r²SCAN+rVV10 single point, 8 runs (63 atoms): from 55 s (16 k-points) to 5.6 min (9 k-points, spin-polarised) on 16 vCPUs (Intel Xeon), summing to 24 min.", "r²SCAN+rVV10 single point (16 atoms, 36 k-points): 23 s on 4 vCPUs (Intel Xeon).", "Together these used 9.5 vCPU-hours.", "Its runs, timed or not, include those on the perfect crystal, but not any shared ones behind its element's energy."]}}